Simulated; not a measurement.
{"formula": "InGa2As3", "space_group": "Cc", "property": "point defect", "of": {"defect": "Co on Ga's site", "site": ["Ga", "4a", 0.4992, 0.246, -0.0006]}, "method": {"name": "r²SCAN+rVV10 supercell at one k-point, searched from several starting structures in PBEsol, corrected for its size, and set against HSE06's band edges", "program": "VASP 6.6.1, with our DFT code for the band edges and the permittivity, and pydefect 0.10.1 for the correction", "known_error": "Twenty-nine levels of Ti to Cu, nearly all in tetrahedral semiconductors, were 0.2 eV from measured ones on average, but both in gaps of over 3.5 eV were 0.8 too high; formation energies were 0.5 eV off for Schottky and Frenkel pairs, nearly all in halides, and a like calculation of neutral oxygen vacancies was 0.8 eV off."}, "notes": ["Charges from +2 to −4 were calculated, in a supercell of 48 atoms whose images lie 10.8 Å apart. There, at one mean-value k-point, away from Γ, VASP relaxed 38 defect structures with PBEsol, and then, with r²SCAN+rVV10, the best at each charge that the defect held. A relaxation stops, often at its first step in the second functional, once it is predicted to gain under 4 meV more in the first or 8 meV in the second, and that gain is counted. One that runs out of steps may have up to 50 meV left. The size correction (after Kumagai and Oba) uses a static permittivity of 14.3 to 14.4 by axis. Of two sites it is on the one that is lowest at a charge of 0, by 0.01 eV in PBEsol. Its other charges were started only there, and on another site its levels may differ.", "Where Co has a partly filled d or f shell, its levels are less sure, since r²SCAN misplaces such a shell.", "An electron that might trap itself beside it wasn't sought. Only the nearest neighbours are listed, so longer bonds may be left out."], "caution": "Some of these results are doubtful; see the notes after them.", "values": {"host_band_gap_eV": 1.01, "stable_charges": [0, -1], "transition_levels": [{"charges": "0/-1", "above_valence_band_eV": 0.22, "below_conduction_band_eV": 0.79}], "formation_energy_with_fermi_level_at_valence_band_top_eV": {"0": 1.33, "-1": 1.55, "-2": 2.96}, "formation_energy_with_fermi_level_in_mid_gap_eV": 1.05, "growth_for_these_energies": {"favours_the_defect": "most", "chemical_potentials_from_elements_at_0_K_eV": {"Co": 0.0, "Ga": -0.42}, "in_equilibrium_with": ["the phases into which the crystal would decompose, in its place", "solid GaAs from the Materials Project", "solid CoAs₂ from the Materials Project", "solid CoGa from the Materials Project"]}, "unpaired_electrons": {"0": 2, "-1": 3}}, "structure": {"cell": {"a": 7.085, "b": 12.295, "c": 7.073, "beta": 109.27}, "sites": [["In", "4a", 0, 0.086, 0], ["Ga", "4a", 0.0003, 0.417, -0.0001], ["Ga", "4a", 0.4992, 0.246, -0.0006], ["As", "4a", 0.364, 0.4071, 0.1102], ["As", "4a", 0.3675, 0.2399, 0.6302], ["As", "4a", 0.3918, 0.0817, 0.1321]], "relaxed_in": "r²SCAN+rVV10", "starting_structure": "a calculated one from the Alexandria database"}, "ground_state": {"method": "r²SCAN+rVV10", "program": "our DFT code", "energy_above_hull_meV_per_atom": 11, "magnetic_order": "none"}, "notes_on_the_results": {"notes": ["Aligned by the mean electrostatic potential, HSE06's valence-band top lies 0.15 eV below r²SCAN+rVV10's, and its conduction-band bottom 0.23 eV above r²SCAN+rVV10's, whose gap is 0.63 eV with the supercell's settings. Unless it is said below, a deep level stays put while those edges move, so its depth changes by that edge's shift.", "At a charge of 0 the hole has a wide orbital made of the band's own states, so that hole's energy is counted from the valence-band top, and moves with it from r²SCAN to HSE06.", "At a charge of 0, with two unpaired electrons and 87% of the atoms' spin on one Co, it has 4 As at 2.33 Å, where Ga had 4 As at 2.44 to 2.47 Å. At a charge of −1, with three unpaired electrons and 84% of the atoms' spin on one Co, it has 4 As at 2.36 Å, where Ga had 4 As at 2.44 to 2.47 Å.", "These energies put the crystal 11 meV per atom above its competing phases of other formulas, which is within the functional's error, so it is taken as level with them, which narrows the chemical potentials' range or fixes them.", "The following capture's numbers are only for information, and aren't settled, since a carrier has a wide orbital, which so small a cell confines. At a charge of 0 the defect can capture an electron from the conduction-band bottom, which frees 0.79 eV. The atoms then move, by 1.1 amu^½ Å in mass-weighted distance, and give 0.10 eV to phonons, so the emission peaks at 0.69 eV. Of that relaxation, 0.02 eV is the correction for the cell's size, mostly for the ions' polarisation beyond it. The motion and its forces are only those within the cell. They relax too little within the cell for the phonons' energy to be told from noise, but by a classical estimate the band is 0.17 eV wide at half its height at 300 K. As it came, that energy is 25 meV, for a Huang–Rhys factor of 4.1, which is only for information. The two states' parabolas cross 1.2 eV up, which is the classical barrier to capture without light. Any error in HSE06's gap passes into these energies.", "These further numbers aren't settled. A state at a charge of +1 isn't counted, since a carrier is too loosely held for this method to be trusted on its energy. If it is counted, then by r²SCAN+rVV10's own states, at +2, +1, 0, −1, −2, −3 and −4, (+1/0) lies 0.01 eV above the valence-band top. A carrier in a wide orbital is counted from its band edge there, and moves with it from r²SCAN to HSE06. The energy of so spread a hole depends on the cell. At its one k-point, the perfect crystal's highest filled level lies 0.11 eV below the valence-band top.", "With the Fermi level at the valence-band top, the formation energy is 2.03 eV at a charge of +2, 5.26 eV at −3 and 7.74 eV at −4. By these runs those charges are never stable, and in a larger cell the defect may not keep them.", "The remaining notes are on the crystal's structure and ground state.", "At its size, the gap in r²SCAN+rVV10 is typically 20 to 40% too narrow, by our tests, and can be under half the real one."]}, "run_times": {"this_property": ["Our DFT code, r²SCAN single point, 2 runs (12 atoms): 11 s (36 k-points) and 29 s (135 k-points) on 4 vCPUs (AMD EPYC).", "Our DFT code, r²SCAN single point with band energies (12 atoms, 100 k-points, bands at 150 k-points): 32 s on 16 vCPUs (AMD EPYC).", "Our DFT code, r²SCAN single point with band energies, 2 runs (12 atoms): 19 s (4×4×4 k-mesh, bands at 4 k-points) and 25 s (100 k-points, bands at 5 k-points) on 4 vCPUs (AMD EPYC).", "Our DFT code, HSE06 single point with band energies (12 atoms, 4×4×4 k-mesh, bands at 2 k-points): 3.1 min on 16 vCPUs (AMD EPYC).", "Our DFT code, r²SCAN DFPT Γ-point phonons, permittivity and Born charges with their ground state (12 atoms, 135 k-points, further k-points of its own for the field's response): 3.8 min on 16 vCPUs (AMD EPYC).", "pydefect, finite-size charge corrections, 44 runs: 1 to 3 s each on 4 vCPUs (AMD EPYC), summing to 1.7 min.", "Its runs, timed or not, include those on the perfect crystal, and any on an element, but not those behind its hull of competing phases."]}}